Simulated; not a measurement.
{"formula": "Ta6Rh5Ir", "space_group": "Immm", "property": "relaxed structure and formation energy", "method": {"name": "r²SCAN", "program": "dft", "known_error": "On alloys and other crystals with few anions or none in our tests, it missed measured formation enthalpies by 0.05 eV per atom and volumes by 1.5% on average. Its competing phases and elements may have used any of our builds. Put on one zero, their energies agreed within 0.13 meV per atom in nine of ten, but about one magnetic run in fifty ended in another state."}, "notes": ["A learned potential took the relaxation's first steps, and DFT finished it. No distortion of lower symmetry was looked for, except any that an order of spins or orbitals brings, so the crystal may be unstable against one.", "The values with spin–orbit coupling rest on a further run, with no atom moved. All the others leave it out.", "The hull is built from a list of measured and predicted phases of these elements, in the same method. Most of those were relaxed by a learned potential and then loosely by DFT, which in a few left the potential's cell as it was.", "In our tests the cohesive energies of 22 transition metals missed by 0.4 eV per atom on average, and a compound carries its elements' errors in proportion.", "The states at the Fermi level are averaged over about 0.1 eV.", "A label such as Ta1 counts that element's sites, in the structure's order.", "The formation energy is relative to bcc Ta, fcc Rh and fcc Ir.", "Our list of phases has no other structure of this formula, so none was compared."], "structure": {"cell": {"a": 4.041, "b": 7.663, "c": 12.125}, "sites": [["Ta", "4g", 0, 0.2503, 0], ["Ta", "8l", 0, 0.25, 0.3335], ["Rh", "2b", 0, 0.5, 0.5], ["Rh", "4i", 0, 0, 0.1665], ["Rh", "4j", 0.5, 0, 0.3323], ["Ir", "2c", 0.5, 0.5, 0]], "relaxed_in": "r²SCAN", "before_relaxation": {"source": "a calculated one from the Alexandria database", "space_group": "Immm", "cell": {"a": 4.051, "b": 7.72, "c": 12.268}, "sites": [["Ta", "4g", 0, 0.2505, 0], ["Ta", "8l", 0, 0.25, 0.3335], ["Rh", "2b", 0, 0.5, 0.5], ["Rh", "4i", 0, 0, 0.1666], ["Rh", "4j", 0.5, 0, 0.3326], ["Ir", "2c", 0.5, 0.5, 0]]}}, "values": {"formation_energy_eV_per_atom": -0.531, "energy_above_hull_meV_per_atom": 54, "cohesive_energy_eV_per_atom": 7.37, "band_gap_eV": 0.0, "states_at_fermi_level_per_eV_per_atom": 0.69, "unenhanced_sommerfeld_coefficient_mJ_per_K2_per_mol_of_atoms": 1.63, "density_g_per_cm3": 15.85, "volume_Å3_per_atom": 15.65, "magnetic_order": "none", "formation_energy_with_spin_orbit_eV_per_atom": -0.535, "band_gap_with_spin_orbit_eV": 0.0, "states_at_fermi_level_with_spin_orbit_per_eV_per_atom": 0.69, "dimensions_of_bonding": 3, "is_polar": false, "nearest_neighbours_Å": {"Ta–Ir": 2.78, "Ta–Rh": 2.78}, "neighbours": {"Ta1": "2 Ir at 2.78 Å, 6 Rh (2 at 2.78 and 4 at 2.79 Å) and 4 Ta at 2.86 Å [cuboctahedron]", "Ta2": "7 Rh (6 at 2.78 and 1 at 2.79 Å), 1 Ir at 2.78 Å and 4 Ta at 2.86 Å [cuboctahedron]", "Rh1": "8 Ta (4 at 2.78 and 4 at 2.79 Å) and 4 Rh at 2.86 Å [cuboctahedron]", "Rh2": "8 Ta (6 at 2.78 and 2 at 2.79 Å) and 4 Rh (2 at 2.85 and 2 at 2.86 Å) [cuboctahedron]", "Rh3": "8 Ta (6 at 2.78 and 2 at 2.79 Å), 2 Rh at 2.85 Å and 2 Ir at 2.87 Å [cuboctahedron]", "Ir": "8 Ta at 2.78 Å and 4 Rh at 2.87 Å [cuboctahedron]"}, "lowest_mixture_of_other_formulas": [{"formula": "TaRh2", "space_group": "I4_1/amd", "share_of_atoms": 0.6, "formation_energy_eV_per_atom": -0.633, "structure_is_from": "our own calculations"}, {"formula": "Ta3Ir", "space_group": "Pm-3n", "share_of_atoms": 0.333, "formation_energy_eV_per_atom": -0.542, "structure_is_by_analogy": true}, {"formula": "Ta3Rh", "space_group": "Pm-3n", "share_of_atoms": 0.067, "formation_energy_eV_per_atom": -0.364, "structure_is_by_analogy": true}], "energy_above_that_mixture_meV_per_atom": 54}, "notes_on_the_results": {"notes": ["No lower state came from starting with parallel or opposed spins."]}, "run_times": {"relaxation_and_ground_state": ["The learned potential PET-MAD, first guess at the structure, which DFT may not use (12 atoms): 11 s on 4 vCPUs (AMD EPYC).", "r²SCAN single point, 9 runs (12 atoms): from 11 s (189 k-points, light settings) to 36 s (189 k-points, spin-polarised, light settings) on 4 vCPUs (Intel Xeon), summing to 3.6 min.", "r²SCAN single point, 3 runs: from 7 s (12 atoms, 540 k-points) to 38 s (24 atoms, 96 k-points, spin-polarised, light settings) on 16 vCPUs, summing to 56 s.", "r²SCAN relaxation (12 atoms, 189 k-points, 4 steps): 13 s on 16 vCPUs (Intel Xeon).", "r²SCAN single point with band energies (12 atoms, 288 k-points, bands at 193 k-points): 12 s on 16 vCPUs (AMD EPYC).", "r²SCAN single point with density of states (12 atoms, 128 k-points, 1,024-point k-mesh for the density of states): 23 s on 16 vCPUs (Intel Xeon).", "r²SCAN+SOC single point with density of states (12 atoms, 128 k-points, 1,024-point k-mesh for the density of states): 72 s on 16 vCPUs (Intel Xeon).", "Together these used 62 vCPU-minutes."]}}